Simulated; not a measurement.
{"series": "Ru(PhEt)(chd)* + O* → Ru(chd)* + cyclo[C(CH2CH3)CH(O)CHCHCHCH]* (PhEt is ethylbenzene, C8H10) (chd is 1,3-cyclohexadiene, C6H8) on Ru(10-15)", "what_changes": "the layer that covers the face", "about": "These values are gathered from the members' own records, and the series may have further members that aren't given here. A pair of members is compared in the methods that have both. The methods disagree on it if two put it in opposite orders, each by more than any stated margin, and it's otherwise too close to tell if one is within that margin. Signs are counted likewise. A percentage is null where the mean size is within the margin. Agreement between methods doesn't show that they're right.", "quantities": [{"quantity": "the top above the reactants, in eV", "methods_and_checks": ["Plane-wave PAW DFT. rev-vdW-DF2 made the structures and vibrations, from starts that learned potentials proposed, and r²SCAN+rVV10, optB88-vdW and RPBE are single points on those structures. optB88-vdW is close kin to rev-vdW-DF2, so their agreement shows little. RPBE has no dispersion, so it binds large fragments too weakly, to the slab and to each other. A star marks what is adsorbed. Energies are electronic, with no zero-point energy unless they say so. PET-MAD ran with D3 dispersion. A covered cell keeps its whole layer, and no barrier to getting through that is counted. Against 15 barriers of small molecules on Ru, Rh, Ir and NiAl, derived from measurements (three are those of functionals that match molecular beams, one of them RPBE), the mean absolute error was 0.41 eV (46% of the mean size) in rev-vdW-DF2, 0.50 (55%) in r²SCAN+rVV10, 0.35 (39%) in optB88-vdW and 0.16 (18%) in RPBE. On average rev-vdW-DF2 put the 7 from the gas 0.56 eV (77%) too low, the 5 splittings on the surface 0.29 eV (31%) too low and the 3 recombinations 0.28 eV (22%) too high. In rev-vdW-DF2, 29 differences between them of over 0.2 eV (0.87 on average) were 58% off, and 86% had the right sign. So rev-vdW-DF2 missed our pass mark (0.2 eV and 25%, with differences under 50% off and 85% right in sign). RPBE met it. Trends between faces are barely tested. No measured case had a halogen, a precursor or a large ligand, or was on Mo or a silicide. That check is of clean faces. Among spectators only two values were checked, water's binding among O on Ru and CO's barrier to burning among O on Rh (with 0.44 of a layer, against the measured 0.5), and the mean absolute error was 0.18 eV (20% of the mean size) in rev-vdW-DF2, 0.33 (37%) in r²SCAN+rVV10, 0.18 (21%) in optB88-vdW and 0.27 (30%) in RPBE. These are too few for a pass."], "members": [{"member": "none", "r²SCAN+rVV10": 2.9, "optB88-vdW": 2.51, "RPBE": 2.67}, {"member": "O*, 10 in the cell, or 5.9 a nm²", "note": "On the lowest proposed path DFT couldn't converge this step's saddle, so the barrier is only an estimate, which may be too high or too low. Its own record lists doubts. ", "rev-vdW-DF2": 1.46, "r²SCAN+rVV10": 1.46, "optB88-vdW": 1.35, "RPBE": 1.45}]}]}